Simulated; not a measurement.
{"formula": "CaPd4", "space_group": "I4/m", "property": "electric field gradients and quadrupole couplings", "method": {"name": "r²SCAN", "program": "our DFT code", "known_error": "In our tests on 74 crystals, 83 quadrupole couplings of various elements lay typically 10% from the measured ones, and within 25% four times in five, though small ones can be far off."}, "notes": ["The gradients are for atoms at rest. Vzz is the tensor's principal value of largest size. A coupling is the size of eQVzz/h, for the isotope's tabulated quadrupole moment Q (Stone, IAEA, INDC(NDS)-0833, 2021).", "The gradient at Pd is what is left of large parts that cancel. In our repeats of gradients over 0.3 × 10²¹ V/m² that passed our other checks, our DFT code's and VASP's sizes differed by over a quarter at 3 of 36 sites of Pd and 12 of 55 of Pt."], "caution": "Some of these results are doubtful; see the notes after them.", "structure": {"cell": {"a": 6.316, "c": 4.184}, "sites": [["Ca", "2a", 0, 0, 0], ["Pd", "8h", 0.1941, 0.4082, 0]], "relaxed_in": "r²SCAN", "starting_structure": "a calculated one from the Alexandria database"}, "values": {"sites": {"Ca": {"Vzz_1e21_V_per_m2": -0.24, "asymmetry": 0.0, "Vzz_axis": "along c", "isotope": "43Ca", "quadrupole_coupling_size_MHz": 0.239, "highest_NQR_line_MHz": 0.051}, "Pd": {"Vzz_1e21_V_per_m2": 4.13, "asymmetry": 0.14, "isotope": "105Pd", "quadrupole_coupling_size_MHz": 65.8, "highest_NQR_line_MHz": 19.7}}}, "ground_state": {"method": "r²SCAN", "program": "our DFT code", "energy_above_hull_meV_per_atom": 58, "magnetic_order": "none"}, "notes_on_the_results": {"notes": ["At Pd, a coarser mesh of k-points may change the gradient by up to a quarter, or by 0.04 × 10²¹ V/m² where it is small."]}, "run_times": {"this_property": ["Our DFT code, r²SCAN single point with electric field gradients (5 atoms, 4,860 k-points): 15 s on 16 vCPUs (AMD EPYC).", "Our DFT code, r²SCAN single point with electric field gradients (5 atoms, 2,592 k-points): 24 s on 4 vCPUs (AMD EPYC).", "Together these used 5.6 vCPU-minutes."]}}